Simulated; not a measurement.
{"formula": "Co6CuGa5", "space_group": "Immm", "property": "magnetic moments under pressure", "method": {"name": "r²SCAN, from cells of slightly less and more volume with the shape and atoms relaxed, at 0 K", "program": "dft", "known_error": "In our tests of r²SCAN on three strongly magnetic metals, the net moment's fall with pressure was within 12% of the measured one in two of them, but three times too small in YFe₂, and in 29 crystals whose d ln m/d ln V was 1 or more, another meta-GGA found no magnetic order in half, and typically differed by a factor of two in the rest."}, "notes": ["The remaining notes are on the crystal's structure and ground state.", "r²SCAN puts the magnetic metals Cr, Fe and Co too low in energy beside many of their compounds, so one that has been made can seem unstable, most of all where that element is among its competing phases.", "r²SCAN can give a metal moments that are too large, or that the real one lacks, and can choose the wrong order."], "structure": {"cell": {"a": 3.958, "b": 5.92, "c": 11.909}, "sites": [["Co", "4g", 0, 0.2554, 0], ["Co", "8l", 0, 0.2474, 0.3321], ["Cu", "2b", 0, 0.5, 0.5], ["Ga", "2c", 0.5, 0.5, 0], ["Ga", "4i", 0, 0, 0.1609], ["Ga", "4j", 0.5, 0, 0.3314]], "relaxed_in": "r²SCAN", "starting_structure": "a calculated one from the Alexandria database"}, "values": {"log_moment_slope_with_log_volume": 3.67, "hydrostatic_bulk_modulus_GPa": 158}, "ground_state": {"method": "r²SCAN", "program": "dft", "energy_above_hull_meV_per_atom": 41, "magnetic_order": "antiferromagnetic"}, "notes_on_the_results": {"notes": ["With 2% less and more volume (steps of 0.02 in ln V), and the shape and atoms relaxed, in the same magnetic order, the pressure changes by +3.34 and −2.99 GPa, which is a bulk modulus of 158 GPa. Each 1% of volume changes a by 0.30%, b by 0.39% and c by 0.31%.", "The integral of the spin density's size, which is 0.55 μB per atom, changes by −7.47% when squeezed and by +7.20% when stretched, so d ln m/d ln V is 3.67."]}, "run_times": {"this_property": ["r²SCAN relaxation in a fixed cell, 6 runs (24 atoms, 324 k-points, spin-polarised): from 59 s to 1.8 min (both of those: 3 steps) on 16 vCPUs, summing to 7.6 min."]}}